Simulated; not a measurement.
{"formula": "SiSe", "space_group": "Imma", "property": "infrared spectrum", "method": {"name": "r²SCAN+rVV10, from the harmonic vibrations at Γ and the Born charges, with the response to a field in r²SCAN", "program": "dft", "known_error": "In our tests of r²SCAN on 200 measured infrared and Raman lines of 41 crystals, half of the frequencies were within 1.6% and nine in ten within 7%, soft ones worst, but no intensity was compared with a measurement."}, "notes": ["By symmetry, the optical modes are 2Ag + 2B2g + 2B3g, seen in Raman spectra alone; and B1u + B2u + B3u, seen in infrared spectra alone.", "Only a few kinds of bond are examined in naming a mode's motion, so it may also stretch others.", "The lines are at their harmonic, transverse frequencies, and a negative one is imaginary. Stability away from Γ wasn't calculated. Intensities are areas, averaged over directions and for a mole of the formula as it's written. A relative one has the largest as 100, and is null where symmetry forbids the line. Brackets give the direction of the field that is absorbed. Only the main shares of the kinetic energy are given."], "caution": "Some of these results are doubtful; see the notes after them.", "values": {"infrared_active_lines": 3, "strongest_line_cm-1": null}, "structure": {"cell": {"a": 3.503, "b": 3.964, "c": 15.145}, "sites": [["Si", "4e", 0, 0.25, 0.0426], ["Se", "4e", 0, 0.25, 0.3592]], "relaxed_in": "r²SCAN+rVV10", "starting_structure": "a calculated one from the Alexandria database"}, "ground_state": {"method": "r²SCAN+rVV10", "program": "dft", "energy_above_hull_meV_per_atom": 66, "magnetic_order": "none"}, "notes_on_the_results": {"notes": ["In r²SCAN+rVV10 the least direct gap is only 0.21 eV, under our limit of 0.3 eV, below which the response to a field may not be converged. So the spectrum's numbers are only as calculated, and the instability is unsure too. None but the number of lines counts as a value.", "The Born charges, as means over directions and each element's atoms, are 0.99 for Si and −0.99 for Se. A line's dipole needn't follow from the mean Born charges, since their principal values run from 0.17 to 2.29 for Si and from −2.29 to −0.17 for Se.", "An imaginary frequency means that in r²SCAN+rVV10 the crystal would distort along that vibration. Moving the atoms along the vibration at 60i cm⁻¹ would lower the space group to Ima2.", "The remaining notes are on the crystal's structure and ground state.", "In r²SCAN+rVV10, a gap as narrow as this crystal's is often half the real one, or less."]}, "run_times": {"this_property": ["r²SCAN+rVV10 finite-difference Γ-point phonons with their ground state (4 atoms, 384 k-points): 19 s on 16 vCPUs (AMD EPYC).", "r²SCAN DFPT permittivity and Born charges with their ground state (4 atoms, 384 k-points, further k-points of its own for the field's response): 50 s on 16 vCPUs (AMD EPYC).", "Together these used 18 vCPU-minutes."]}}